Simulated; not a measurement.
{"formula": "Sr2CaPt4Sb3", "space_group": "P-4m2", "property": "Bader charges", "method": {"name": "r²SCAN, with Bader's analysis of the density", "program": "our DFT code", "known_error": "In our tests on over 100 crystals, our DFT code's and VASP's mean charges of an element differed by 0.01 e in the median, and by about 0.3 e at most, in perchlorates, where our DFT code's match a calculation with all the electrons."}, "notes": ["Sites are numbered by element in the order of the structure's list, and are given only where an element's atoms differ by 0.05 e or more.", "A Bader charge is not an oxidation state: in a salt it's usually smaller, and in an alloy it also counts how the atoms share the space.", "Our own script averages the atoms' charges, and gives any maximum of the density on a bond between two like atoms of a non-metal or metalloid to those atoms.", "Electrons between the atoms, as in an electride, count as an atom's unless the density has a maximum there.", "The values leave out spin–orbit coupling."], "structure": {"cell": {"a": 4.639, "c": 11.054}, "sites": [["Sr", "2g", 0, 0.5, 0.2702], ["Ca", "1a", 0, 0, 0], ["Pt", "1c", 0.5, 0.5, 0.5], ["Pt", "1d", 0, 0, 0.5], ["Pt", "2g", 0, 0.5, 0.8574], ["Sb", "1b", 0.5, 0.5, 0], ["Sb", "2g", 0, 0.5, 0.6227]], "relaxed_in": "r²SCAN", "starting_structure": "a calculated one from the Alexandria database"}, "values": {"mean_charges_e": {"Sr": 1.44, "Ca": 1.33, "Pt": -1.16, "Sb": 0.14}, "charges_of_unlike_sites_e": {"Pt1": -0.93, "Pt2": -0.93, "Pt3": -1.39, "Sb1": -0.24, "Sb2": 0.33}, "mean_basin_volumes_Å3": {"Sr": 19.6, "Ca": 13.3, "Pt": 27.9, "Sb": 24.7}}, "ground_state": {"method": "r²SCAN", "program": "our DFT code", "energy_above_hull_meV_per_atom": 88, "magnetic_order": "none"}, "run_times": {"this_property": ["Our DFT code, r²SCAN single point with Bader charges (10 atoms, 384 k-points): 66 s on 4 vCPUs (Intel Xeon)."]}}